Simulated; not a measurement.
{"step": "CH3OH* → CH3O* + H*", "face": "IrSi(011)", "about": "Part of a network of reactions for the thermal atomic layer deposition of IrSi on itself. The slab was cut from the crystal at rev-vdW-DF2's lattice (a = 5.556, b = 3.295, c = 6.265 Å), and is 7.4 Å thick, with its lowest 50% of atoms held and Si outermost. In rev-vdW-DF2 it had the lowest surface energy, by only 1 to 3%, of 38 endings of 9 low-index faces that aren't polar, each in its smallest cell, at chemical potentials midway between those of the film's equilibria with its two neighbouring solids. In rev-vdW-DF2's tests of this slab with Cl, CO and an adatom, a finer k-mesh than the energies' moved an energy of adsorption by up to 0.03 eV (1.6%), and more held layers by 0.07 eV (4.1%), where the percentages are of those energies' mean size.", "method": "Plane-wave PAW DFT in our DFT code. rev-vdW-DF2 made the structures and vibrations, from starts that learned potentials proposed, and r²SCAN+rVV10, optB88-vdW and RPBE are single points on those structures. optB88-vdW is close kin to rev-vdW-DF2, so their agreement shows little, and RPBE has no dispersion, so it binds large fragments too weakly. A star marks what is adsorbed. Each fragment is alone in its cell on a clean face, where a film that grows is crowded and rough. Energies are electronic, with no zero-point energy unless they say so. The slab is Ir48Si48, with its lowest 48 atoms held, in a cell of 1.57 nm² by 25 Å, with a dipole correction. Its k-mesh is 2×2 shifted for structures and 2×2 shifted for energies, which are extrapolated from a Gaussian smearing of 0.2 eV. Each energy had a search for lower electronic states. rev-vdW-DF2's also tested for a magnet, and the other methods have spin only where it found one. Wavenumbers are with the slab held still, so by the reduced mass the stretch of a bond to one of its atoms is too low, by up to about half where that atom is much the lighter. Reactants and products are each at their lowest found, and apart, from runs that aren't among those timed here. Free molecules and solids were relaxed in rev-vdW-DF2 too, in cells and meshes of their own, and each method has one cutoff for them and the slab. Atoms count as bonded within 1.22 times the sum of their covalent radii plus 0.1 Å, and hollows of different stacking aren't told apart.", "search": "The learned potential PET-MAD began 18 scans and 40 guesses with the bonds half made, and refined the lowest, which it also tried at 24 other places. Another learned potential climbed from 32 copies of the lowest tops. DFT tried 3 of the lowest paths, and a lower one may exist. Moves between sites and conformers are taken to be faster than the step. One calculator jumped between all these structures, which is the likely cause of any warning on its trajectory's energy.", "known_errors": ["Against 15 barriers of small molecules on Ru, Rh, Ir and NiAl, derived from measurements (three are those of functionals that match molecular beams, one of them RPBE), the mean absolute error was 0.41 eV (46% of the mean size) in rev-vdW-DF2, 0.50 (55%) in r²SCAN+rVV10, 0.35 (39%) in optB88-vdW and 0.16 (18%) in RPBE. On average rev-vdW-DF2 put the 7 from the gas 0.56 eV (77%) too low, the 5 splittings on the surface 0.29 eV (31%) too low and the 3 recombinations 0.28 eV (22%) too high. In rev-vdW-DF2, 29 differences between them of over 0.2 eV (0.87 on average) were 58% off, and 86% had the right sign. So rev-vdW-DF2 missed our pass mark (0.2 eV and 25%, with differences under 50% off and 85% right in sign). RPBE met it. Trends between faces are barely tested. No measured case had a halogen, a precursor or a large ligand, or was on Mo or a silicide.", "A random 162 steps were searched again on PET-MAD alone, about three times as hard and from another seed. In rev-vdW-DF2 its top was over 0.1 eV lower (about 14% of a typical barrier) in 24, and that much higher in 11. Only 10 of the lower ones were converged saddles that lead to the products, and those were at most 0.5 eV lower.", "As a test of the program alone, VASP made r²SCAN+rVV10 single points on the same structures for 1099 steps of smaller fragments without spin. Its barriers differed from our DFT code's by a mean 0.004 eV (0.6% of their mean size), and by at most 0.03."], "outcome": "The top is a saddle that was converged on DFT's forces, with a negative curvature along its mode. DFT relaxations from its two sides gave the structures before and after it. Those could stop at 0.05 eV/Å, so either may be a shelf and no true minimum.", "top_above_the_reactants_eV": {"rev-vdW-DF2": 0.19, "r²SCAN+rVV10": 0.19, "optB88-vdW": 0.23, "RPBE": 0.27, "range": "0.08 eV, 36% of their mean size (0.04 eV without RPBE)"}, "top_above_the_free_molecule_eV": {"rev-vdW-DF2": -0.78, "r²SCAN+rVV10": -1.0, "optB88-vdW": -0.72, "RPBE": -0.11, "range": "0.89 eV, 136% of their mean size (0.28 eV without RPBE)", "signs": "agree"}, "reaction_energy_eV": {"rev-vdW-DF2": -0.77, "r²SCAN+rVV10": -0.89, "optB88-vdW": -0.79, "RPBE": -0.78, "range": "0.12 eV, 15% of their mean size (0.12 eV without RPBE)", "signs": "agree"}, "rates": {"about": "By transition-state theory, at kT/h over the highest in free energy of the top and the two sides, with no tunnelling, diffusion or count of equivalent paths. Where two fragments meet, a constant is per site, and is to be multiplied by both coverages. The adsorbate's atoms vibrate harmonically on a rigid slab, with imaginary modes and those under 50 cm⁻¹ raised to that, which understates the entropy of what is loosely bound.", "°C": [200, 300, 400], "forward": {"rev-vdW-DF2_zero_point_change_to_the_top_eV": -0.16, "rev-vdW-DF2_prefactor_over_the_top_at_300_°C_per_s": "2.7e+12", "log10_rate_constant_per_s": {"rev-vdW-DF2": [12.0, 12.1, 12.2], "r²SCAN+rVV10": [12.0, 12.1, 12.2], "optB88-vdW": [11.6, 11.8, 11.9], "RPBE": [11.2, 11.4, 11.6], "range": [0.8, 0.7, 0.6], "range_without_RPBE": [0.4, 0.3, 0.3]}}, "backward": {"rev-vdW-DF2_zero_point_change_to_the_top_eV": -0.04, "rev-vdW-DF2_prefactor_over_the_top_at_300_°C_per_s": "2.0e+12", "log10_rate_constant_per_s": {"rev-vdW-DF2": [2.5, 4.2, 5.4], "r²SCAN+rVV10": [1.1, 3.1, 4.5], "optB88-vdW": [1.9, 3.7, 5.0], "RPBE": [1.5, 3.4, 4.7], "range": [1.4, 1.1, 0.9], "range_without_RPBE": [1.4, 1.1, 0.9]}}, "from_the_gas": {"about": "Of an ideal gas that is trapped at every collision, and then either leaves or takes this step, on 15 sites a nm².", "collisions_per_site_and_s_at_10_Pa": [14000.0, 13000.0, 12000.0], "log10_chance_per_collision": {"rev-vdW-DF2": [0.0, 0.0, 0.0], "r²SCAN+rVV10": [0.0, 0.0, 0.0], "optB88-vdW": [0.0, 0.0, 0.0], "RPBE": [-1.8, -2.1, -2.2], "range": [1.8, 2.1, 2.2], "range_without_RPBE": [0.0, 0.0, 0.0]}}}, "in_rev-vdW-DF2": {"apart": {"CH3OH*": "O to 1 Si", "CH3O*": "O to 1 Si", "H*": "H to 1 Ir"}, "along_the_path": {"before": {"eV_against_the_top_on_the_structures_mesh": -0.19, "parting_O5–H6_Å": 0.99, "bonded": "O to 1 Si"}, "top": {"eV_against_the_top_on_the_structures_mesh": 0.0, "parting_O5–H6_Å": 1.22, "bonded": "O to 1 Si; H to 1 Ir"}, "after": {"eV_against_the_top_on_the_structures_mesh": -1.05, "parting_O5–H6_Å": 2.58, "bonded": "O to 1 Si; H to 1 Ir"}}, "at_the_top": {"bonds_to_the_slab_Å": {"O5–Si(s)": [1.82], "H6–Ir(s)": [1.97]}, "own_bonds_Å": {"C1–H2": 1.1, "C1–H3": 1.1, "C1–H4": 1.1, "C1–O5": 1.45, "O5–H6": 1.22}, "bader_charge_e": -0.3, "bader_charges_e": {"C1": 0.42, "H2": 0.04, "H3": 0.04, "H4": 0.04, "O5": -1.2, "H6": 0.35}, "work_function_eV": {"clean": 4.95, "with_it": 4.6}, "d_band_centre_of_the_bonded_atoms_when_clean_eV": -2.08, "largest_move_of_a_slab_atom_Å": 0.1, "wavenumbers_cm-1": "1141i 90 104 123 207 288 452 884 945 1132 1141 1369 1417 1424 1436 2932 3017 3054", "structure_Å": "C1 0.00 0.00 2.49; H2 0.25 0.37 3.49; H3 -0.81 -0.74 2.53; H4 0.88 -0.45 2.00; O5 -0.45 1.14 1.71; H6 0.42 1.67 1.03; Si(s) -1.22 0.96 0.07; Ir(s) 0.72 2.17 -0.85"}}, "notes": ["No barrier was sought between the gas and its adsorbed state."], "run_times": ["a search for a fragment's poses with the learned potential PET-MAD (102 atoms): 242 s on 16 vCPUs (AMD EPYC).", "a search for a step's saddles with the learned potential PET-MAD (102 atoms): 725 s on 16 vCPUs (AMD EPYC).", "rev-vdW-DF2 search for a saddle and its ends in our DFT code, with the learned potential PET-MAD choosing the steps (102 atoms): 1,076 s on 16 vCPUs (AMD EPYC).", "rev-vdW-DF2 relaxation of a slab in our DFT code (96 atoms): 55 s on 16 vCPUs (AMD EPYC).", "rev-vdW-DF2 single point on a slab in our DFT code, with a search for lower electronic states, 3 runs (96 to 102 atoms): 29 to 1,130 s each on 16 vCPUs (AMD EPYC, Intel Xeon).", "r²SCAN+rVV10 single point on a slab in our DFT code, with a search for lower electronic states, 2 runs (96 to 102 atoms): 116 to 154 s each on 16 vCPUs (AMD EPYC).", "optB88-vdW single point on a slab in our DFT code, with a search for lower electronic states, 2 runs (96 to 102 atoms): 31 to 47 s each on 16 vCPUs (AMD EPYC).", "RPBE single point on a slab in our DFT code, with a search for lower electronic states, 2 runs (96 to 102 atoms): 21 to 40 s each on 16 vCPUs (AMD EPYC).", "searches for saddles and their ends with a learned potential, and not DFT (102 atoms): 28 s on one shared H100.", "rev-vdW-DF2 force constants of an adsorbate by finite differences in our DFT code (102 atoms): 6,343 s on 16 vCPUs (Intel Xeon)."]}